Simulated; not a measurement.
{"material": "GaN with Mg on 33.3% of the cation sites and Nb on 16.7% of the cation sites, stress-free", "wanted": "its permittivity, stiffness and piezoelectric constants", "series": ["GaN with 2n Mg on cation sites and n Nb on cation sites, in a cell of 48 formula units, stress-free: the number n changes", "GaN with 16 X on cation sites and 8 Nb on cation sites, in a cell of 48 formula units, stress-free: the element X changes", "GaN with 16 Mg on cation sites and 8 X on cation sites, in a cell of 48 formula units, stress-free: the element X changes"], "method": "Plane-wave PAW DFT in our DFT code, at 0 K, in a neutral periodic cell of 48 formula units, Ga24Mg16Nb8N48, with a smooth cutoff centred at 570 eV (510 in HSE06). Structures were searched with the learned potential PET-MAD, and relaxed on the forces of r²SCAN+rVV10. The cations are in one fixed quasi-random arrangement. The cell's a and c are relaxed, and it keeps its hexagonal shape. Values in r²SCAN, PBEsol, LDA and HSE06 are each relaxed again in that functional, on its own lattice. Gaps are between the last filled and the first empty level on four k-points that include Γ, after a search for lower electronic states. Optical permittivities and Born charges are by perturbation theory, on k-points that our DFT code refines. The ions' harmonic response, the stiffness and the Berry phases are by finite differences on a shifted 2×2×2 k-mesh, and in HSE06 on those four points.", "definitions": "Permittivities are relative and at fixed strain, stiffnesses are at fixed field, and piezoelectric constants are the proper ones. All are those of one domain, with no part from moving walls, hopping defects or a change of phase. Axis 3 is c, from a cation to the anion that it bonds along c, and the tensors are averaged about it. d33f = e33/C33 and e31f = e31 − e33·C13/C33 are a clamped film's, kt² = e33²/(e33² + ε₀·ε33·C33), and the sound speed is the longitudinal one at open circuit. The effective polar frequency is that at which one vibration with all the Born charges' strength would give the ions' part of the permittivity. The shifts are means along axis 3, for a field or a strain along it, and linearity is tested only there. Coordinations are Hoppe's effective ones.", "known_errors": ["Mean errors of r²SCAN+rVV10 against measurements at room temperature, with marks that were set beforehand: undoped wurtzites' stiffness, 5% on 15 values (mark 10%); undoped wurtzites' piezoelectric constants, 17% on 6 values (mark 20%); undoped wurtzites' static permittivity, 8% on 5 values (mark 15%); d33 in wurtzite alloys other than AlScN, 57% on 4 values (mark 30%), which misses; their gain in d33, 37% on 6 changes with doping (mark 50%); wurtzites' optical permittivity, 12% on 11 values (mark 10%) and 37% on 5 changes with doping (mark 50%), which misses.", "For GaN alone, the sizes were off by these amounts: static permittivity +0 to +1% (2 values); stiffness −2 to +5% (5 values); optical permittivity +1% (1 value).", "Most alloys' measured values are films' or resonators', and laboratories differ by up to about half, so that error may not all be the method's. Strained films, GaN's piezoelectric constants and hosts other than AlN, GaN and ZnO weren't checked against measurements.", "Against denser k-meshes, in three alloys, the semilocal permittivities, stiffnesses and e33 moved by 0.2% at most, and the shears' e by under 2%.", "In 8 polar cells VASP, along our DFT code's patterns of shifts, differed on average by 12.6% in the ions' part of ε33, 1.2% in e33 and 0.3% in C33.", "In 12 nitride alloys, the standard deviation between two or three quasi-random arrangements was 0 to 8% in e33, 1 to 12% in d33f and 0 to 5% in ε33."], "phases": {"wurtzite": {"static_permittivity_33": {"r²SCAN+rVV10": 13.39, "r²SCAN": 13.4, "PBEsol": 14.45, "LDA": 14.23, "HSE06": 13.11}, "static_permittivity_11": {"r²SCAN+rVV10": 11.15, "r²SCAN": 11.24, "PBEsol": 11.93, "LDA": 11.56, "HSE06": 10.94}, "optical_permittivity_33": {"r²SCAN+rVV10": 6.12, "r²SCAN": 6.07, "PBEsol": 6.77, "LDA": 6.72, "HSE06": 5.59}, "optical_permittivity_11": {"r²SCAN+rVV10": 5.81, "r²SCAN": 5.78, "PBEsol": 6.4, "LDA": 6.32, "HSE06": 5.38}, "e33_C_per_m2": {"r²SCAN+rVV10": 1.79, "r²SCAN": 1.63, "PBEsol": 1.78, "LDA": 2.02, "HSE06": 1.6}, "e31_C_per_m2": {"r²SCAN+rVV10": -0.42, "r²SCAN": -0.38, "PBEsol": -0.43, "LDA": -0.47, "HSE06": -0.37}, "e15_C_per_m2": {"r²SCAN+rVV10": -0.2, "r²SCAN": -0.17, "PBEsol": -0.2, "LDA": -0.23, "HSE06": -0.17}, "d33_pm_per_V": {"r²SCAN+rVV10": 13.6, "r²SCAN": 11.9, "PBEsol": 14.9, "LDA": 17.0, "HSE06": 11.6}, "d31_pm_per_V": {"r²SCAN+rVV10": -4.7, "r²SCAN": -4.1, "PBEsol": -5.2, "LDA": -5.9, "HSE06": -3.9}, "d15_pm_per_V": {"r²SCAN+rVV10": -2.7, "r²SCAN": -2.4, "PBEsol": -3.0, "LDA": -3.3, "HSE06": -2.3}, "d33f_pm_per_V": {"r²SCAN+rVV10": 8.92, "r²SCAN": 8.05, "PBEsol": 9.55, "LDA": 10.59, "HSE06": 7.89}, "e31f_C_per_m2": {"r²SCAN+rVV10": -1.31, "r²SCAN": -1.15, "PBEsol": -1.34, "LDA": -1.58, "HSE06": -1.12}, "thickness_coupling_kt2_percent": {"r²SCAN+rVV10": 11.8, "r²SCAN": 10.0, "PBEsol": 11.7, "LDA": 14.5, "HSE06": 9.8}, "C33_GPa": {"r²SCAN+rVV10": 200, "r²SCAN": 203, "PBEsol": 186, "LDA": 191, "HSE06": 202}, "C11_GPa": {"r²SCAN+rVV10": 259, "r²SCAN": 256, "PBEsol": 243, "LDA": 259, "HSE06": 260}, "C12_GPa": {"r²SCAN+rVV10": 121, "r²SCAN": 116, "PBEsol": 115, "LDA": 125, "HSE06": 116}, "C13_GPa": {"r²SCAN+rVV10": 100, "r²SCAN": 96, "PBEsol": 96, "LDA": 104, "HSE06": 96}, "C44_GPa": {"r²SCAN+rVV10": 73, "r²SCAN": 73, "PBEsol": 67, "LDA": 70, "HSE06": 75}, "sound_speed_along_c_km_per_s": {"r²SCAN+rVV10": 6.8, "r²SCAN": 6.79, "PBEsol": 6.57, "LDA": 6.66, "HSE06": 6.77}, "gap_eV": {"r²SCAN+rVV10": 1.52, "r²SCAN": 1.54, "PBEsol": 1.27, "LDA": 1.22, "HSE06": 2.46}, "lattice_constants_A": {"r²SCAN+rVV10": [3.3, 5.19], "r²SCAN": [3.306, 5.209], "PBEsol": [3.305, 5.197], "LDA": [3.276, 5.14], "HSE06": [3.305, 5.202]}, "what_explains_them_in_r²SCAN+rVV10": {"c_over_a": 1.573, "mean_u": 0.3851, "least_and_most_buckling_of_a_column_A": [0.46, 0.73], "volume_per_cation_site_A3": 24.48, "density_g_per_cm3": 4.915, "by_element": {"Ga": {"coordination": 3.8, "bond_A": 1.952, "bader_charge_e": 1.64, "born_charge_11_33_e": [2.78, 2.83], "shift_against_N_pm_per_MV_per_cm": 0.33, "shift_against_N_pm_per_percent_of_strain": 0.94}, "Nb": {"coordination": 3.9, "bond_A": 1.951, "bader_charge_e": 2.35, "born_charge_11_33_e": [4.05, 4.4], "shift_against_N_pm_per_MV_per_cm": 0.33, "shift_against_N_pm_per_percent_of_strain": 2.0}, "Mg": {"coordination": 3.9, "bond_A": 2.054, "bader_charge_e": 1.7, "born_charge_11_33_e": [1.85, 2.12], "shift_against_N_pm_per_MV_per_cm": 0.34, "shift_against_N_pm_per_percent_of_strain": 1.32}, "N": {"coordination": 3.8, "bond_A": 1.983, "bader_charge_e": -1.78, "born_charge_11_33_e": [-2.68, -2.85]}}, "largest_shear_stress_that_the_held_shape_leaves_GPa": 0.3, "effective_polar_frequency_11_33_per_cm": [515, 464], "ions'_part_of_the_permittivity_33": {"linear": 7.28, "between fields of ±1 MV/cm": 7.28}, "with_the_ions_clamped": {"e33_C_per_m2": -0.69, "C33_GPa": 370}, "ions'_part_of_e33_C_per_m2": {"linear": 2.48, "between strains of ±0.5%": 2.48}}}}, "changes": {"from": "GaN, stress-free", "the wurtzite phase's static permittivity along c": {"r²SCAN+rVV10": 2.85, "r²SCAN": 2.77, "PBEsol": 3.26, "LDA": 3.53, "HSE06": 2.83, "methods_agree_on_the_sign": "yes"}, "the wurtzite phase's e33, in C/m²": {"r²SCAN+rVV10": 1.0, "r²SCAN": 0.9, "PBEsol": 1.03, "LDA": 1.21, "HSE06": 0.83, "methods_agree_on_the_sign": "yes"}, "the wurtzite phase's d33 with its plane clamped, in pm/V": {"r²SCAN+rVV10": 6.96, "r²SCAN": 6.23, "PBEsol": 7.59, "LDA": 8.61, "HSE06": 5.97, "methods_agree_on_the_sign": "yes"}, "the wurtzite phase's thickness coupling kt², in %": {"r²SCAN+rVV10": 10.2, "r²SCAN": 8.6, "PBEsol": 10.2, "LDA": 12.8, "HSE06": 8.2, "methods_agree_on_the_sign": "yes"}, "the wurtzite phase's C33, in GPa": {"r²SCAN+rVV10": -204, "r²SCAN": -196, "PBEsol": -196, "LDA": -218, "HSE06": -199, "methods_agree_on_the_sign": "yes"}}, "r²SCAN+rVV10_structure_of_the_wurtzite_phase": {"cell_A": [[9.901, 0.0, 0.0], [0.0, 11.433, 0.0], [0.0, 0.0, 10.38]], "fractional_positions": {"Ga": "0.9870 0.0040 0.9930; 0.1630 0.2532 0.9933; 0.9913 0.0008 0.5025; 0.1687 0.2582 0.4997; 0.9939 0.1731 0.7552; 0.1593 0.4212 0.7606; 0.9988 0.6578 0.2455; 0.9980 0.4878 0.5019; 0.9785 0.6535 0.7594; 0.3355 0.1642 0.2584; 0.5041 0.4178 0.2551; 0.5005 0.2545 0.4992; 0.4982 0.9242 0.2587; 0.5139 0.9148 0.7612; 0.8280 0.2534 0.9850; 0.6641 0.9969 0.5049; 0.8313 0.2548 0.5061; 0.6693 0.1617 0.7590; 0.8297 0.4171 0.7538; 0.6643 0.4966 0.9897; 0.8336 0.9157 0.2540; 0.6740 0.4935 0.5052; 0.8311 0.7486 0.5045; 0.6752 0.6599 0.7605", "Nb": "0.0030 0.1664 0.2469; 0.1608 0.7498 0.4898; 0.1619 0.9216 0.7494; 0.3320 0.1699 0.7449; 0.3349 0.6670 0.2470; 0.3366 0.6648 0.7543; 0.6657 0.1656 0.2459; 0.6735 0.6653 0.2424", "Mg": "0.1633 0.4191 0.2484; 0.9985 0.5008 0.9998; 0.1596 0.7510 0.9970; 0.1690 0.9209 0.2476; 0.3394 0.0031 0.0025; 0.5028 0.2550 0.9947; 0.3389 0.0025 0.4900; 0.5059 0.4187 0.7570; 0.3337 0.4952 0.9957; 0.5085 0.7531 0.9877; 0.3328 0.4910 0.4991; 0.5123 0.7520 0.5015; 0.6689 0.9979 0.9948; 0.8374 0.4216 0.2487; 0.8415 0.7500 0.9927; 0.8280 0.9141 0.7556", "N": "0.9928 0.0056 0.1932; 0.1688 0.2375 0.1869; 0.9990 0.1645 0.4382; 0.1579 0.4130 0.4451; 0.0058 0.0108 0.6893; 0.1613 0.2512 0.6908; 0.9986 0.1693 0.9434; 0.1645 0.4080 0.9416; 0.9997 0.5060 0.1944; 0.1680 0.7449 0.2055; 0.9973 0.6649 0.4452; 0.1533 0.9131 0.4525; 0.9974 0.4952 0.6902; 0.1676 0.7528 0.6833; 0.0051 0.6649 0.9320; 0.1578 0.9284 0.9299; 0.3410 0.0056 0.2025; 0.5009 0.2495 0.2030; 0.3324 0.1785 0.4460; 0.5125 0.4141 0.4420; 0.3288 0.0008 0.6957; 0.5015 0.2417 0.6887; 0.3246 0.1726 0.9250; 0.5051 0.4205 0.9491; 0.3436 0.5063 0.2044; 0.5031 0.7541 0.2002; 0.3294 0.6711 0.4380; 0.5105 0.9189 0.4408; 0.3236 0.5049 0.6996; 0.5044 0.7458 0.7003; 0.3316 0.6697 0.9331; 0.4992 0.9198 0.9376; 0.6689 0.0018 0.2039; 0.8345 0.2432 0.1887; 0.6704 0.1668 0.4373; 0.8337 0.4114 0.4462; 0.6607 0.0044 0.6881; 0.8314 0.2478 0.6917; 0.6724 0.1684 0.9428; 0.8283 0.4125 0.9395; 0.6614 0.5047 0.1923; 0.8387 0.7530 0.2026; 0.6790 0.6582 0.4300; 0.8334 0.9162 0.4442; 0.6751 0.5027 0.6885; 0.8317 0.7435 0.6867; 0.6735 0.6585 0.9454; 0.8402 0.9192 0.9479"}}, "run_times": ["one phase's search with PET-MAD, and its r²SCAN+rVV10 relaxations in our DFT code, 2 runs (96 atoms): 162 to 276 s each on 8 vCPUs (AMD EPYC).", "r²SCAN+rVV10 relaxations and responses to fields and strains, for 1 phase, in our DFT code (96 atoms): 127 s on one H200.", "the phases relaxed again in r²SCAN, in our DFT code, with steps from PET-MAD (96 atoms): 164 s on 8 vCPUs (Intel Xeon).", "r²SCAN relaxations and responses to fields and strains, for 1 phase, in our DFT code (96 atoms): 81 s on one H200.", "the phases relaxed again in PBEsol, in our DFT code, with steps from PET-MAD (96 atoms): 61 s on 8 vCPUs (AMD EPYC).", "PBEsol relaxations and responses to fields and strains, for 1 phase, in our DFT code (96 atoms): 77 s on one H200.", "the phases relaxed again in LDA, in our DFT code, with steps from PET-MAD (96 atoms): 120 s on 8 vCPUs (Intel Xeon).", "LDA relaxations and responses to fields and strains, for 1 phase, in our DFT code (96 atoms): 64 s on one H200.", "HSE06 relaxations and responses to fields and strains, for 1 phase, in our DFT code (96 atoms): 213 s on one H200."]}